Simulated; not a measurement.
{"formula": "InP", "space_group": "Fm-3m", "property": "lattice thermal conductivity", "of": {"temperature_K": 600}, "method": {"name": "the phonons' Boltzmann equation with three-phonon, four-phonon and isotope scattering but none by electrons, and wave-like tunnelling between branches, on forces from r²SCAN", "program": "The DFT code, phono3py 4.13 and FourPhonon 1.3, with our own scripts for the force constants", "known_error": "In our tests near 300 K, some in PBEsol, crystals that were too anharmonic for this method or had imaginary modes came out at 0.3 to 4 times the measured value."}, "notes": ["In r²SCAN the crystal has no gap, or one of under 0.1 eV. Heat that electrons carry, which is most of a good metal's, is left out, and so is their scattering of phonons. In our test, InAs, InSb and black phosphorus, whose calculated gaps are under 0.1 eV, came within 13% of their measured conductivities. Cu, TiC and θ-TaN came within 15% of the lattice's part in published calculations that have that scattering, but W was 4 times as high. Al was about 2 to 3.5 times as high as published even without it. TiN, HfN, TaC and NbC, which were checked for their high values, were 4 to 9 times as high as published lattice parts.", "The supercells' electrons are smeared by 0.2 eV, which weakens any anomaly that comes from the Fermi surface.", "Wavevectors q are in the reciprocal axes of the conventional cell.", "The remaining notes are on the crystal's structure and ground state.", "A real form can lie above another if it is made at high pressure or temperature. DFT can also misrank two forms, as r²SCAN puts rutile above anatase, and hcp Co above bcc."], "caution": "Some of these results are doubtful; see the notes after them.", "values": {"conductivity_W_per_m_K": null}, "structure": {"cell": {"a": 5.495}, "sites": [["In", "4a", 0, 0, 0], ["P", "4b", 0.5, 0.5, 0.5]], "relaxed_in": "r²SCAN", "starting_structure": "a calculated one from the Materials Project"}, "ground_state": {"method": "r²SCAN", "program": "dft", "energy_above_hull_meV_per_atom": 277, "magnetic_order": "none"}, "notes_on_the_results": {"notes": ["The conductivity isn't settled, since in displacements as large as thermal motion's at 600 K the cubic forces are 41.0% of the harmonic ones, and we trust force constants of the lattice at rest only up to 30%. The fitted force constants give no imaginary phonon.", "Its phonons' widths are on average 26.2% of their frequencies, counting none as over 100%, where we trust this perturbation theory only up to 8%. The solution itself came to 1.31 W/(m K), as a mean over directions. That and the figures below may be far off, and count as no values. In our tests, crystals that were too anharmonic mostly came out at 0.4 to 0.9 times their measured conductivities, but CuI at 4 times. The force constants were fitted to the forces in 72 randomly displaced supercells, without the long-range forces of Born charges, which need a gap.", "The heat capacity is 1.97 MJ/(m³ K). In displacements as large as classical thermal motion's, the cubic forces are 41% of the harmonic ones. The strongest bonds set that figure, which says little of a loosely held atom. Over all the modes, most of which carry little heat, the phonons' widths are on average 26.2% of their frequencies. Four-phonon collisions make 16% of the scattering of those that carry the heat.", "Half of the heat is carried by phonons below 73 cm⁻¹, and nine tenths below 180, in a spectrum that reaches 272. Half is carried by free paths of over 1.6 nm, in modes that hold 8.5% of the heat capacity. Half is carried by phonons that are faster than 2.5 km/s, and half by those that live longer than 0.82 ps. These medians follow whichever modes still carry the heat, so more scattering can raise them.", "By frequency, in steps of 25 cm⁻¹ from zero, the shares of the heat are 15, 16, 21, 17, 9, 5, 6, 6 and 3%, with 2% above 225. By branch, counted from the lowest at each wavevector, they are 32, 25, 20, 9, 11 and 3%.", "These are the 8 modes with the largest shares of the heat on this mesh of 9,261 wavevectors, each with its number of equivalent wavevectors, its frequency, speed and lifetime, and their joint share: branch 2 at q = (2/21, 0, 0), ×6, 15 cm⁻¹, 2.5 km/s, 57 ps, 3.6%; branch 1 at q = (2/21, 0, 0), ×6, 15 cm⁻¹, 2.5 km/s, 57 ps, 3.6%; branch 1 at q = (2/21, 2/21, 0), ×12, 21 cm⁻¹, 2.5 km/s, 27 ps, 2.8%; branch 3 at q = (1/21, 1/21, 1/21), ×8, 24 cm⁻¹, 4.7 km/s, 7.2 ps, 2.4%; branch 1 at q = (4/21, 2/21, 0), ×24, 32 cm⁻¹, 2.1 km/s, 9.7 ps, 1.2%; branch 1 at q = (1/7, 1/21, 1/21), ×24, 26 cm⁻¹, 2.5 km/s, 6.0 ps, 1.2%; branch 2 at q = (1/21, 1/21, 1/21), ×8, 16 cm⁻¹, 3.0 km/s, 8.2 ps, 1.1%; branch 1 at q = (1/21, 1/21, 1/21), ×8, 16 cm⁻¹, 3.0 km/s, 8.2 ps, 1.1%. The modes nearest Γ also stand for the longer waves that the mesh misses, so their shares, and those of the lowest frequencies, depend on the mesh. The four-phonon rates are sampled at random, so the lifetime and share of a mode that is scattered mostly that way can be far off.", "It would be 17% higher without four-phonon scattering, the same with one isotope of each element, and 2% lower by relaxation times, which treat every collision as resisting the flow. Tunnelling between modes gives 19% of it, or 0.25 W/(m K), which is left out of the shares of the heat above. Our own correction for the longest sound waves, which phono3py's mesh samples poorly, gives 5% of the conductivity. In grains of 100 nm, whose walls scatter every phonon, it is 1.21 W/(m K), or 92% as much. Of the heat in those grains, tunnelling aside, half is carried below 77 cm⁻¹ and nine tenths below 184, and the lowest three branches carry 75%. Tunnelling isn't calculated again for the mean values without four-phonon scattering, with one isotope of each element and in grains, but is held at 0.25 W/(m K).", "By the fitted force constants, the lowest optical mode at Γ is 159 cm⁻¹, with 79% of its kinetic energy on P and 21% on In; and the lowest mode of the waves that double the cell, at X, is 56 cm⁻¹, moving the atoms mostly across the wavevector, with 89% of its kinetic energy on In and 11% on P.", "At 600 K its phonons are strongly damped. Heat then also shifts their frequencies, which is left out, and can change the value by a third or more.", "A separate calculation of its harmonic spectrum, by frozen waves, found no imaginary mode at its own wavevectors.", "The remaining notes are on the crystal's structure and ground state.", "The crystal lies 277 meV per atom above another structure of this formula, a measured one (COD 9008852) in space group F-43m."]}, "run_times": {"this_property": ["Drawing of randomly displaced supercells: 1 s on 4 vCPUs (AMD EPYC).", "r²SCAN single point, 76 runs: from 13 s (18 atoms, 100 k-points) to 71 s (32 atoms, 98 k-points) on 16 vCPUs (AMD EPYC), summing to 29 min.", "phono3py and FourPhonon, phonon Boltzmann transport with three-phonon scattering and randomly sampled four-phonon processes, after a fit of force constants to given forces (2 atoms, 9,261 three-phonon q-points): 73 s on 16 vCPUs (Intel Xeon).", "Together these used 8.0 vCPU-hours."]}}